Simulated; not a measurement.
{"film": "amorphous In–Ga oxide (In:Ga = 2:1)", "defect": "two H in an oxygen vacancy", "method": "Plane-wave PAW DFT in VASP 6.6.1, with the potentials In_d, Ga_d_GW, Zn, O and H, at 450 eV, in a periodic amorphous cell of about 72 metal atoms, made self-consistent at the one k-point (¼, ¼, ¼). Each run begins with a rough one in PBEsol, which in a charged cell gives a BRMIX warning, as it starts from neutral atoms. Every run is a single point at a structure that r²SCAN relaxed in our DFT code, in a cell that a learned potential had quenched. A defect's structure is a minimum from a search about one site. It needn't be the lowest there, nor its charge the stable one. The cell has one defect for about 100 O, and a uniform background cancels any charge. Its O are matched to the perfect film's by the least movement, which also names any vacant site, and a distance from the defect is from the nearest of that site and its H. r²SCAN and LAK are meta-GGAs, and HSE06 is a screened hybrid. A quadrupole coupling, as NMR sees it, is C_Q = eQV_zz/h, where V_zz is the largest principal value in size of the electric field gradient at the nucleus, with the atoms at rest and no spin. η is that tensor's asymmetry, from 0 to 1, and near 1 the sign of C_Q means little. Q is 2.85783 for ²H, −25.58 for ¹⁷O, 772 for ¹¹⁵In, 107 for ⁷¹Ga and 122 for ⁶⁷Zn, in mb (Pyykkö, Mol. Phys. 116, 1328, 2018), the last good to 8%. The cores are frozen, so their polarisation is left out. The atoms described are any H, any hydroxyl's O, the nearest metal to any H on metal and, where electrons are trapped, the nearby metal or pair of metals whose spheres gain most s electrons in r²SCAN. Beside an H, those must also match the metals that hold the electrons in our DFT code. If that leaves no O or no metal, the most changed one is added, which is that within 4 Å whose 1s level the defect moves most, up or down. In, Ga and Zn count as bonded to O within 2.65, 2.35 and 2.5 Å, and to H within 2.45, 2.2 and 2.25, and H to O within 1.3.", "film's_making": "The film is modelled by 8 cubic, periodic and stoichiometric cells of 180 atoms, with no surface and no hydrogen of their own. A learned potential cooled each from a melt, at 10 K/ps from 1,900 to 700 K, at no pressure. r²SCAN relaxed the cells to zero pressure, though a cube keeps a shear stress of about 1 GPa, and aged them: it put a vacancy (neutral, and +2) or a proton at each O, or a hydride beside each metal atom, relaxed, undid that and relaxed again, and kept any form that was over 0.04 eV lower with no O–O or metal–metal bond. A wider search can still find lower ones. A sputtered or ALD film isn't made so, and its structure may differ.", "known_errors": "Against PySCF's r²SCAN with all electrons in 11 small molecules, the gradients at In, Ga and Zn were on average 10 to 12% too small with the usual potentials, and 2 to 4% with semicore ones, which free the next s and p shells. With either they were about 4% too small at O, and 3% too large at H. In four cells of amorphous InGaZnO₄, semicore potentials raised In's by 10%, Ga's by 9% and Zn's by 4%. No value here is corrected for that. In five defects' cells with the usual potentials, a cutoff of 600 eV or four k-points moved an element's in r²SCAN by under 1% on average. No larger cell was tried, and no second code has repeated a film.", "lab_check": "Against seven measured couplings of Zn, Ga and O in crystalline oxides and hydroxides, r²SCAN's median miss was 20%, which misses our bar of 15%, LAK's 20% and HSE06's 18%. r²SCAN's were 20 to 26% too small at three Ga, 43% at the one Zn, and up to 17% too large at three O. With semicore potentials, which we tried afterwards, its median miss was 18%. We found none at In or H, or in a film.", "series": "Quadrupole couplings: pairs of H in oxygen vacancies in amorphous In–Ga oxide (In:Ga = 2:1)", "cell": {"name": "cell 3, site 81", "atoms_with_no_defect": "In48 Ga24 O108", "side_Å": 13.19, "film's_density_g/cm³": 6.44}, "charge": "+2", "hydrogen_is": "one H on metal and a hydroxyl", "metals_about_the_vacant_site_in_the_perfect_film": "In2Ga2", "atoms_within_4_Å_of_the_defect_or_described_below,_by_their_numbers_in_this_cell,_xyz_in_Å": "the vacant site: 0.34 0.19 -0.21; H 179: 0.00 0.00 0.00; H 180: 0.96 2.02 -1.61; O 88: 0.91 2.12 -2.61; O 170: 1.52 1.98 -0.14; Ga 58: -1.58 0.24 -0.17; Ga 54: 1.17 0.59 1.29; O 151: 0.27 -0.79 2.36; Ga 64: -0.48 1.17 -3.55; In 0: 1.15 4.15 -3.04; In 7: 3.32 1.21 -0.84; O 86: -1.70 0.51 -1.99; In 19: 1.05 -1.97 -1.68; O 131: 1.59 -2.20 0.27; O 178: -2.12 1.44 1.15; O 95: -2.63 -1.22 0.15; O 119: 2.68 -0.57 -1.76; O 133: 0.41 4.97 -1.12; O 87: 2.99 0.17 1.29; In 43: 1.18 3.96 0.83; O 102: 0.80 2.10 2.27; O 108: 4.08 2.52 -2.26; Ga 67: 0.71 -2.59 1.83; O 72: 0.47 -0.67 -3.40; O 175: -1.53 2.74 -3.85; Ga 69: -1.04 2.59 2.28; O 129: -0.85 3.91 0.99; O 137: -0.73 -2.87 -2.33; In 3: 3.66 -1.62 0.23; O 89: 0.33 1.47 -5.34; In 41: 2.64 -0.61 -3.92; Ga 57: -1.08 -0.47 3.75", "about_this_form": ["The film doesn't go back once this defect is undone, so its changes include a lasting rearrangement."], "nuclei": [{"nucleus": "²H of atom 179", "is": "an H on metal", "neighbours_(and_how_many_O_each_metal_has)": "Ga at 1.61 Å (3 O), Ga at 1.83 Å (4 O); nearest O at 2.50 and 2.50 Å", "C_Q_MHz": {"r²SCAN": 0.079, "LAK": 0.082, "HSE06": 0.081}, "η": {"r²SCAN": 0.34, "LAK": 0.34, "HSE06": 0.35}}, {"nucleus": "²H of atom 180", "is": "a hydroxyl's H", "neighbours_(and_how_many_O_each_metal_has)": "nearest O at 1.011 and 1.57 Å; its O has Ga at 1.93 Å (6 O), In at 2.08 Å (5 O)", "C_Q_MHz": {"r²SCAN": 0.165, "LAK": 0.162, "HSE06": 0.165}, "η": {"r²SCAN": 0.09, "LAK": 0.09, "HSE06": 0.09}}, {"nucleus": "¹⁷O of atom 88", "is": "a hydroxyl's O", "neighbours_(and_how_many_O_each_metal_has)": "Ga at 1.93 Å (6 O), In at 2.08 Å (5 O); H at 1.011 Å", "from_the_defect_Å": 1.01, "in_the_perfect_film": "Ga at 1.85 Å (6 O), In at 2.05 Å (5 O), In at 2.08 Å (6 O)", "moved_from_there_Å": 0.22, "in_the_perfect_film_in_r²SCAN": {"C_Q_MHz": 5.3, "η": 0.26}, "C_Q_MHz": {"r²SCAN": 5.91, "LAK": 5.7, "HSE06": 6.09}, "η": {"r²SCAN": 0.29, "LAK": 0.38, "HSE06": 0.27}}, {"nucleus": "⁷¹Ga of atom 58", "is": "the nearest metal to an H on metal", "neighbours": "O at 1.83, 1.84 and 1.86 Å; H at 1.61 Å; nearest metal Ga at 3.06 Å", "from_the_defect_Å": 1.61, "in_the_perfect_film": "O at 1.84, 1.86, 1.87 and 1.87 Å; nearest metal Ga at 3.11 Å", "moved_from_there_Å": 0.12, "in_the_perfect_film_in_r²SCAN": {"C_Q_MHz": 17.8, "η": 0.46}, "C_Q_MHz": {"r²SCAN": 13.2, "LAK": 13.1, "HSE06": 13.7}, "η": {"r²SCAN": 0.52, "LAK": 0.52, "HSE06": 0.49}}], "other_atoms_within_4_Å": {"columns": "the atom (and its neighbours), its distance from the defect in Å, C_Q in MHz in the perfect film in r²SCAN, the same here in r²SCAN, LAK and HSE06, and η here in r²SCAN", "rows": ["O 170 (In2Ga, was In3Ga) 1.57 2.89 3.28 3.03 3.45 0.49", "Ga 54 (4 O and 1 H, was 4 O) 1.76 -10.0 14.7 14.7 15.5 0.13", "O 151 (Ga3) 2.50 3.99 4.80 4.53 4.96 0.45", "Ga 64 (6 O) 2.57 -13.0 5.7 5.7 5.6 0.43", "In 0 (5 O, was 6 O) 2.57 313 315 311 331 0.64", "In 7 (6 O, was 5 O) 2.61 -338 186 185 197 0.32", "O 86 (Ga3) 2.66 4.96 5.39 5.10 5.57 0.21", "In 19 (5 O, was 6 O) 2.71 257 -199 -197 -212 0.98", "O 131 (In2Ga) 2.72 5.13 5.29 4.95 5.50 0.47", "O 178 (Ga3) 2.81 6.92 7.06 6.66 7.24 0.43", "O 95 (In2Ga) 2.91 6.18 5.67 5.29 5.91 0.58", "O 119 (In4) 2.92 2.60 4.40 4.11 4.62 0.23", "O 133 (In3Ga) 3.03 -1.40 1.38 1.36 1.41 0.32", "O 87 (In3Ga, was In2Ga) 3.05 3.76 3.49 3.28 3.66 0.42", "In 43 (6 O) 3.12 336 -319 -316 -338 0.22", "O 102 (In2Ga2, was InGa2) 3.17 3.06 3.72 3.56 3.79 0.25", "O 108 (InGa2) 3.23 3.03 4.16 3.78 4.45 0.37", "Ga 67 (4 O) 3.25 20.6 18.6 18.6 19.2 0.39", "O 72 (In2Ga2, was In3Ga2) 3.27 -2.47 3.11 2.94 3.24 0.51", "O 175 (InGa2) 3.43 5.77 5.36 5.09 5.54 0.63", "Ga 69 (5 O) 3.60 -16.5 -19.5 -19.7 -20.2 0.81", "O 129 (In2Ga) 3.68 5.06 5.38 4.94 5.67 0.17", "O 137 (In2Ga) 3.77 5.25 4.36 4.08 4.54 0.33", "In 3 (6 O) 3.82 181 -150 -148 -160 0.96", "O 89 (In2Ga) 3.82 3.51 3.56 3.28 3.72 0.53", "In 41 (5 O, was 6 O) 3.89 -176 149 146 158 0.51", "Ga 57 (4 O, was 5 O) 3.93 27.0 23.7 23.9 24.2 0.56"]}, "run_times": ["r²SCAN ground state, with core levels and field gradients, in VASP, 2 runs (180 to 181 atoms): 513 to 1,109 s each on 16 vCPUs (AMD EPYC, Intel Xeon).", "LAK ground state, with core levels and field gradients, in VASP (181 atoms): 540 s on 16 vCPUs (AMD EPYC).", "HSE06 ground state, with core levels and field gradients, in VASP (181 atoms): 2,840 s on 16 vCPUs (Intel Xeon)."]}